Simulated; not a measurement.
{"formula": "K2LiAlCl6", "space_group": "Fm-3m", "property": "orbital make-up of the electronic states", "method": {"name": "r²SCAN, with Löwdin's projections of the states", "program": "our DFT code", "known_error": "In our tests on 61 crystals, our DFT code and VASP agreed within 0.05 eV on a centre and 1 point on a share nine times in ten, but another choice of orbitals often changes a share by 10 to 60% of itself, and typically moves a centre by 0.1 eV, or by 0.3 for an early metal's d and 0.7 for a metal's p."}, "notes": ["Our DFT code projects the states on free atoms' orbitals, made orthogonal by Löwdin's method, and our own script averages over energy, so counts and shares are approximate.", "A shell's centre is the mean energy of the middle 80% of its filled states, over all its element's atoms, and its marks are the means around their 10% and 90% points. Its count includes its share of the bonds, so a formally empty shell has one too.", "Energies are from the valence-band top, and states are counted down to −17 eV. A shell may have gaps between its marks, so its centre is a mean and needn't be a level. Weight in a distant band can pull a mark far out, and the centre too.", "The shares of the highest filled and the lowest empty state are means over any states that are degenerate with them. Those within 0.3 eV can differ, since a flatter band nearby can outweigh that state.", "The remaining notes are on the crystal's structure and ground state.", "The gap of a halide in r²SCAN is typically 25 to 35% too narrow, by our tests."], "caution": "Some of these results are doubtful; see the notes after them.", "structure": {"cell": {"a": 9.75}, "sites": [["K", "8c", 0.25, 0.25, 0.25], ["Li", "4a", 0, 0, 0], ["Al", "4b", 0.5, 0.5, 0.5], ["Cl", "24e", 0.2613, 0, 0]], "relaxed_in": "r²SCAN", "starting_structure": "a calculated one from the Alexandria database"}, "values": {"filled_shells": {"K 3p": {"electrons_per_atom": 6.0, "centre_eV": -11.66, "lower_mark_eV": -11.7, "upper_mark_eV": -11.6}, "Al 3p": {"electrons_per_atom": 1.6, "centre_eV": null, "lower_mark_eV": null, "upper_mark_eV": -2.8}, "Cl 3p": {"electrons_per_atom": 5.6, "centre_eV": -1.6, "lower_mark_eV": -3.5, "upper_mark_eV": -0.4}}, "shares_within_0.3_eV_of_the_valence_band_top_percent": {"Cl 3p": 99}, "shares_within_0.3_eV_of_the_conduction_band_bottom_percent": {"Cl 3p": 15, "the rest": 85}, "shares_of_the_highest_filled_state_percent": {"Cl 3p": 100}, "shares_of_the_lowest_empty_state_percent": {"Cl 3p": 13, "the rest": 87}}, "ground_state": {"method": "r²SCAN", "program": "our DFT code", "energy_above_hull_meV_per_atom": 36, "magnetic_order": "none"}, "notes_on_the_results": {"notes": ["Part of Al 3p lies far down, among the s bands, which pull its lower mark down to −14.0 eV, and can pull its centre too, which comes out at −8.27 eV, so neither is given as a value.", "The highest energy at which K 3p holds most of the states is −11.59 eV, and the next band begins 6.05 eV above that.", "The rest of the states lies in shells that aren't named, such as most elements' outer s, or in no orbital, as between the atoms. At the conduction-band bottom it is so large that the named shells are a poor description. Most metals' empty p shells aren't projected on, so their neighbours' counts and shares take in part of that weight."]}, "run_times": {"this_property": ["Our DFT code, r²SCAN single point with density of states (10 atoms, 5×5×5 k-mesh, 10×10×10 k-mesh for the density of states): 6 s on 16 vCPUs (Intel Xeon)."]}}